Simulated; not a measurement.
{"formula": "KBa2NpO5", "space_group": "Immm", "property": "refractive index and optical absorption", "method": {"name": "r²SCAN by independent particles, moved to HSE06's gap, without excitons, local fields, phonons or spin–orbit coupling", "program": "dft", "known_error": "We have no test on magnets, and in our tests on 54 other crystals with direct gaps over 1.2 eV, it missed the refractive index measured below the gap by 3% on average."}, "notes": ["Spin–orbit coupling, which is left out, splits a partly filled f shell, and may change the gap and this spectrum markedly.", "The onsets share the error of HSE06's gap. We have no test on such magnets, and in our tests on four magnetic dioxides of actinides HSE06 missed the measured gap by 0.3 eV on average.", "The remaining notes are on the crystal's structure and ground state.", "A partly filled 5f shell has several states in r²SCAN, and a calculation can end in one that is up to 0.1 eV per atom above the lowest, with another gap and another ranking of the magnetic orders.", "The ground state's moments on neptunium are the spins alone, without the orbital moments that spin–orbit coupling brings. The real moments on neptunium, and their order, may be quite different, or they may vanish.", "r²SCAN puts the filled 5f levels of neptunium too high and the empty ones too low, so the real gap may be much wider than r²SCAN's, as it was by 1.5 to 2 eV in our tests of three dioxides.", "With spin–orbit coupling a gap in r²SCAN is usually too narrow, so it needn't be nearer the real one than the gap without.", "r²SCAN can choose the wrong magnetic order, or give one to a crystal that really has none."], "caution": "Some of these results are doubtful; see the notes after them.", "values": {"refractive_index_at_long_wavelengths": 1.87, "electronic_permittivity": 3.5, "refractive_index_at_589_nm": 1.91, "refractive_index_at_589_nm_by_polarisation": {"along a": 1.88, "along b": 1.88, "along c": 1.96}, "birefringence_at_long_wavelengths": 0.08, "birefringence_at_589_nm": 0.084, "abbe_number": 33, "onset_of_direct_absorption_at_1_per_μm_eV": 3.57, "onset_above_band_gap_eV": 0.58, "onset_of_direct_absorption_at_10_per_μm_eV": 5.36, "direct_absorption_at_589_nm_per_μm": 0, "efficiency_of_an_ideal_solar_cell_0.5_μm_thick_by_direct_absorption_percent": 1.1}, "structure": {"cell": {"a": 4.401, "b": 6.484, "c": 12.344}, "sites": [["K", "2a", 0, 0, 0], ["Ba", "4j", 0.5, 0, 0.2772], ["Np", "2c", 0.5, 0.5, 0], ["O", "2d", 0.5, 0, 0.5], ["O", "8l", 0, 0.2175, 0.371]], "relaxed_in": "r²SCAN", "starting_structure": "a calculated one from the Alexandria database"}, "ground_state": {"method": "r²SCAN", "program": "dft", "energy_above_hull_meV_per_atom": 41, "magnetic_order": "antiferromagnetic"}, "notes_on_the_results": {"notes": ["Every transition is moved up by 1.93 eV, which makes the least direct gap 2.99 eV, as in HSE06. That is also its band gap.", "The transition across r²SCAN's least direct gap is forbidden or nearly so: its Kane energy 2|p|²/m is under 0.01 eV. No transition at that point up to 3.0 eV higher has a mean Kane energy of 1 eV.", "Direct absorption that is under 1 per μm, but can still matter in a thick piece, begins at the least direct gap of 2.99 eV.", "Some polarisation reaches 1 per μm at 3.54 eV, and at 4.00 eV all of them do, a spread of 0.47 eV. By axis, it is first reached at 3.54 eV along a, 3.85 eV along b and 3.72 eV along c. In between, the strongest absorption falls back to 0.76 per μm, at 3.69 eV.", "Up to 10 eV, the mean ε₂, smoothed by 0.1 eV, has peaks of 2.0 at 6.1 eV and 4.4 at 8.1 eV.", "Sunlight (AM1.5G) offers 1.9 mA/cm² above the band gap of 2.99 eV, of which a film 500 nm thick on a mirror, with no reflection at its front, absorbs 0.4. With only the radiative loss of a perfect absorber with that gap, a film's efficiency would be 1.1%. That is as uncertain as the absorption near the edge.", "The shift exceeds the gap that it corrects, so the strength of the absorption near the edge is uncertain. Where that absorption is strong, the index is uncertain too, even at long wavelengths. In a magnet one shift for all transitions is crude, and those within an ion's own shell, which colour many such crystals, are missing. With Np, spin–orbit coupling could lower the edge by anything from almost nothing to about 1.2 eV, and no value from this spectrum is corrected for that. If p, d or f levels of Np form a band edge, spin–orbit coupling mixes them, which can brighten a weak or forbidden transition, though not one that parity forbids, and can shrink the spread between polarisations. r²SCAN misplaces the f levels of Np, so the transitions from or to them are unreliable.", "The order of its spins splits polarisations that the given structure makes alike, so the spread of the onsets is unsure, and the birefringence may owe something to that order.", "The remaining notes are on the crystal's structure and ground state.", "The ground state's band edges weren't searched for again with spin–orbit coupling, so its gap with that may be too wide."]}, "run_times": {"this_property": ["HSE06 single point with band energies, 2 runs (36 atoms, 15 k-points, bands at 7 k-points, spin-polarised): 20 to 24 min each on 32 vCPUs (Intel Xeon).", "PBEsol+U single point, 2 runs (36 atoms, 9 k-points, spin-polarised): 2.0 to 2.4 min each on 4 vCPUs (Intel Xeon).", "PBEsol+U single point (36 atoms, 9 k-points, spin-polarised): 73 s on 16 vCPUs (Intel Xeon).", "PBEsol+U search for the lowest filling of the orbitals (36 atoms, 9 k-points, spin-polarised, light settings): 14 min on 16 vCPUs (Intel Xeon).", "r²SCAN single point with independent-particle optics, 2 runs (36 atoms, 72 k-points, spin-polarised): 3.0 min (1 k-point for the optics, 138 empty bands) and 64 min (224 empty bands, k·p interpolation between the k-points) on 16 vCPUs (Intel Xeon).", "Together these used 45 vCPU-hours."]}}